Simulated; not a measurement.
{"formula": "BiAlTaO6", "space_group": "P312", "property": "relaxed structure and formation energy", "method": {"name": "r²SCAN", "program": "dft", "known_error": "On oxides and halides in our tests, it missed measured formation enthalpies by 0.07 eV per atom and volumes by 1% on average. Its competing phases and elements may have used any of our builds. Put on one zero, their energies agreed within 0.13 meV per atom in nine of ten, but about one magnetic run in fifty ended in another state."}, "notes": ["A learned potential took the relaxation's first steps, and DFT finished it. No distortion of lower symmetry was looked for, except any that an order of spins or orbitals brings, so the crystal may be unstable against one.", "The values with spin–orbit coupling rest on a further run, with no atom moved. All the others leave it out. In our tests on four compounds of Pb, formation energies lay 0.12 eV per atom below measured enthalpies on average without the coupling, and 0.03 below with it.", "The hull is built from a list of measured and predicted phases of these elements, in the same method. Most of those were relaxed by a learned potential and then loosely by DFT, which in a few left the potential's cell as it was.", "In our tests the cohesive energies of 22 transition metals missed by 0.4 eV per atom on average, and a compound carries its elements' errors in proportion.", "Without spin–orbit coupling, which lowers free atoms of Tl, Pb, Bi and Po, the cohesive energy is too high.", "The states at the Fermi level are averaged over about 0.1 eV.", "Our list of phases has no other structure of this formula, so none was compared."], "caution": "Some of these results are doubtful; see the notes after them.", "structure": {"cell": {"a": 5.118, "c": 4.713}, "sites": [["Bi", "1a", 0, 0, 0], ["Al", "1d", "1/3", "2/3", 0.5], ["Ta", "1f", "2/3", "1/3", 0.5], ["O", "6l", 0.0107, 0.3678, 0.2784]], "relaxed_in": "r²SCAN", "before_relaxation": {"source": "a calculated one from the Alexandria database", "space_group": "P312", "cell": {"a": 5.176, "c": 4.772}, "sites": [["Bi", "1a", 0, 0, 0], ["Al", "1d", "1/3", "2/3", 0.5], ["Ta", "1f", "2/3", "1/3", 0.5], ["O", "6l", 0.0104, 0.3689, 0.2795]]}}, "values": {"formation_energy_eV_per_atom": -2.428, "energy_above_hull_meV_per_atom": 111, "cohesive_energy_eV_per_atom": 5.86, "band_gap_eV": 0.0, "states_at_fermi_level_per_eV_per_atom": 0.31, "unenhanced_sommerfeld_coefficient_mJ_per_K2_per_mol_of_atoms": 0.74, "density_g_per_cm3": 7.97, "volume_Å3_per_atom": 11.88, "magnetic_order": "none", "formation_energy_with_spin_orbit_eV_per_atom": -2.368, "band_gap_with_spin_orbit_eV": 0.0, "states_at_fermi_level_with_spin_orbit_per_eV_per_atom": 0.31, "dimensions_of_bonding": 3, "is_polar": false, "nearest_neighbours_Å": {"Al–O": 1.91, "Ta–O": 1.98, "Bi–O": 2.27}, "neighbours": {"Bi": "6 O at 2.27 Å [BiO₆ octahedron]", "Al": "6 O at 1.91 Å [AlO₆ octahedron, angles 83 to 93°]", "Ta": "6 O at 1.98 Å [TaO₆ octahedron, angles 79 to 95°]", "O": "1 Al at 1.91 Å, 1 Ta at 1.98 Å (Al–O–Ta 99°) and 1 Bi at 2.27 Å"}, "shortest_distances_of_other_pairs_Å": {"Al–Ta": 2.95, "Bi–Al": 3.78, "Bi–Ta": 3.78}, "lowest_mixture_of_other_formulas": [{"formula": "BiTaO4", "space_group": "Pnna", "share_of_atoms": 0.667, "formation_energy_eV_per_atom": -2.427, "structure_is_from": "the Materials Project"}, {"formula": "Al2O3", "space_group": "R-3c", "share_of_atoms": 0.278, "formation_energy_eV_per_atom": -3.308, "structure_is_from": "the Materials Project"}, {"formula": "O2", "space_group": "C2/m", "share_of_atoms": 0.056, "formation_energy_eV_per_atom": -0.028, "structure_is_from": "the Materials Project"}], "energy_above_that_mixture_meV_per_atom": 111}, "notes_on_the_results": {"notes": ["Through its 6 O, Bi shares corners with 6 Al and 6 Ta. Through its 6 O, Al shares edges with 3 Ta, and corners with 6 Bi. Through its 6 O, Ta shares edges with 3 Al, and corners with 6 Bi.", "The formation energy is relative to rhombohedral Bi, fcc Al, bcc Ta and O₂ molecules.", "No lower state came from starting with parallel spins.", "By the formula's charges, its Bi has a partly filled s shell, so in the real crystal those ions may split into two valences and open a gap. In our tests BaBiO₃, SrBiO₃ and BiO₂ were metals with one Bi site, but had gaps in lower forms with two."]}, "run_times": {"relaxation_and_ground_state": ["The learned potential PET-MAD, first guess at the structure, which DFT may not use (9 atoms): 13 s on 4 vCPUs (AMD EPYC).", "r²SCAN single point, 5 runs (9 atoms): from 10 s (6×6×6 k-mesh, light settings) to 28 s (1,100 k-points) on 4 vCPUs (Intel Xeon), summing to 81 s.", "r²SCAN relaxation (9 atoms, 8×8×8 k-mesh, 4 steps): 8 s on 16 vCPUs (Intel Xeon).", "r²SCAN single point with band energies (9 atoms, 576 k-points, bands at 266 k-points): 15 s on 16 vCPUs (Intel Xeon).", "r²SCAN single point with density of states (9 atoms, 6×6×6 k-mesh, 12×12×12 k-mesh for the density of states): 20 s on 4 vCPUs (Intel Xeon).", "r²SCAN+SOC single point with density of states (9 atoms, 6×6×6 k-mesh, 12×12×12 k-mesh for the density of states): 24 s on 16 vCPUs (Intel Xeon).", "Together these used 20 vCPU-minutes."]}}